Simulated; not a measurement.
{"formula": "ZnGa2Al4", "space_group": "R-3m", "property": "plasma frequency and Fermi velocity", "method": {"name": "r²SCAN", "program": "The DFT code and BoltzTraP2 26.3.1", "known_error": "In our tests on 28 metals, its plasma frequencies missed the measured ones by 13% in the median and were mostly too high, most of all in the magnets Fe and FeSn, at 1.7 and 2.6 times the measured."}, "notes": ["BoltzTraP2 interpolated the bands from 504 irreducible k-points. The sums over the Fermi surface are at 300 K, without spin–orbit coupling. The plasma frequency is Drude's, unscreened. All electrons are taken to have one mean free path λ, which isn't calculated. Correlations that make electrons heavier are left out."], "structure": {"cell": {"a": 2.86, "c": 47.523}, "sites": [["Zn", "3a", 0, 0, 0], ["Ga", "6c", 0, 0, 0.4275], ["Al", "6c", 0, 0, 0.1427], ["Al", "6c", 0, 0, 0.2872]], "relaxed_in": "r²SCAN", "starting_structure": "a calculated one from the Alexandria database"}, "values": {"plasma_frequency_eV": 10.14, "rms_fermi_velocity_1e5_m_per_s": 13.6, "resistivity_times_mean_free_path_1e-16_ohm_m2": 6.98, "lowest_plasma_frequency_eV": 10.03, "highest_plasma_frequency_eV": 10.34, "resistivity_times_mean_free_path_along_best_axis_1e-16_ohm_m2": 6.75, "resistivity_times_mean_free_path_along_worst_axis_1e-16_ohm_m2": 7.48}, "ground_state": {"method": "r²SCAN", "program": "dft", "energy_above_hull_meV_per_atom": 65, "magnetic_order": "none"}, "notes_on_the_results": {"notes": ["The plasma frequency is 10.03 eV in the ab plane and 10.34 along c, with a root mean square of 10.14. On their own k-mesh, these sums have 0.34 states per eV and atom at the Fermi level.", "The resistivity times λ is 6.75 × 10⁻¹⁶ Ω m² in the ab plane and 7.48 along c, with a harmonic mean of 6.98."]}, "run_times": {"this_property": ["r²SCAN single point with band energies, 2 runs (7 atoms, 392 k-points): 9 s (bands at 70 k-points) and 15 s (bands at 228 k-points) on 4 vCPUs (AMD EPYC).", "r²SCAN single point with band energies, 3 runs (7 atoms, 392 k-points): from 7 s (bands at 504 k-points) to 8 s (bands at 320 k-points) on 16 vCPUs (AMD EPYC), summing to 23 s.", "BoltzTraP2, band interpolation and Boltzmann transport, 3 runs (7 atoms, 8 bands): from 17 s (228 irreducible k-points) to 21 s (504 irreducible k-points) on 4 vCPUs (AMD EPYC), summing to 57 s.", "Together these used 12 vCPU-minutes."]}}